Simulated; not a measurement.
{"formula": "KEuGeS4", "space_group": "P2_1", "property": "relaxed structure and ground state", "method": {"name": "PBEsol", "program": "VASP 6.6.1", "in_general": "The crystal is relaxed with density functional theory in VASP, a plane-wave PAW code, using PBEsol, a GGA functional, with spin. DFT starts from a learned potential's guess (PET-MAD or PET-OMat) where that lies near the starting structure, and from the starting structure too where the guess goes far. A few collinear magnetic orders are tried wherever a moment survives, and the relaxation keeps the starting symmetry unless such an order lowers it. All this is at 0 K, for perfectly ordered crystals, without zero-point energy, spin–orbit coupling, a Hubbard U or long-range dispersion forces. VASP gives the energies, forces and stresses, and our own optimiser moves the atoms and the cell, with the stress corrected for the finite cutoff.", "caveats": ["The ground state's runs didn't search the filling of the open d or f shell, so a state of lower energy, perhaps with a gap, may have been missed."]}, "caution": "Some of these results are doubtful; see the notes after them.", "values": {"volume_Å3_per_atom": 25.29, "density_g_per_cm3": 3.68, "formation_energy_eV_per_atom": -1.147, "band_gap_eV": 0.0, "magnetic_order": "ferromagnetic", "net_spin_moment_μB_per_formula_unit": 6.04, "largest_atomic_spin_moment_μB": 6.35}, "structure": {"cell": {"a": 6.589, "b": 6.503, "c": 8.673, "beta": 107.67}, "sites": [["K", "2a", 0.2327, 0, 0.4359], ["Eu", "2a", 0.2693, 0.9733, 0.9445], ["Ge", "2a", 0.2753, 0.5127, 0.1796], ["S", "2a", 0.0724, 0.5683, 0.9277], ["S", "2a", 0.0786, 0.5164, 0.3421], ["S", "2a", 0.4739, 0.2548, 0.7727], ["S", "2a", 0.4825, 0.2362, 0.2112]], "relaxed_in": "PBEsol", "starting_structure": "a measured one from the Crystallography Open Database", "before_relaxation": {"space_group": "P2_1", "cell": {"a": 6.51, "b": 6.649, "c": 8.603, "beta": 107.8}, "sites": [["K", "2a", 0.2329, 0, 0.4361], ["Eu", "2a", 0.2698, 0.9822, 0.9475], ["Ge", "2a", 0.2792, 0.5165, 0.1792], ["S", "2a", 0.0729, 0.5746, 0.927], ["S", "2a", 0.0792, 0.5187, 0.3411], ["S", "2a", 0.4741, 0.2554, 0.7753], ["S", "2a", 0.4843, 0.2459, 0.2084]]}}, "measured": ["Measured at 167 K: a = 6.510 Å, b = 6.649 Å, c = 8.603 Å and β = 107.80° (Evenson and Dorhout, Inorganic Chemistry, 2001; COD 4319635). The relaxed volume is 0.1% smaller. In the measured cell, the relaxed fractional coordinates put every atom within 0.05 Å of its measured place."], "notes_on_the_results": {"notes": ["Relaxed KEuGeS₄: space group P2_1, 14 atoms in the primitive cell, 25.29 Å³ per atom, 3.68 g/cm³", "Neighbours: K has 8 S at 3.21 to 3.53 Å. Eu has 7 S at 2.84 to 2.93 Å. Ge has 4 S (1 at 2.19, 2 at 2.22 and 1 at 2.23 Å) [GeS₄ tetrahedron, angles 99 to 115°]. S1 has 1 Ge at 2.22 Å, 2 Eu at 2.86 and 2.92 Å and 1 K at 3.21 Å. S2 has 1 Ge at 2.19 Å, 1 Eu at 2.84 Å and 3 K (1 at 3.21, 1 at 3.33 and 1 at 3.53 Å). S3 and S4 have 1 Ge at 2.22 to 2.23 Å, 2 Eu at 2.87 to 2.93 Å and 2 K at 3.29 to 3.51 Å. The shortest Eu–Ge distance is 3.43 Å and K–Ge 3.88 Å.", "Formation energy: −1.147 eV per atom, from bcc K (space group Im-3m), hcp Eu (space group P6_3/mmc, ferromagnetic in PBEsol; PBEsol puts this form 12 meV per atom lower than bcc Eu), Ge (space group Fd-3m) and orthorhombic S₈ (space group Fddd).", "A moment of about 6 μB marks Eu as trivalent, or nearly so. The real trivalent ion has no moment in its ground state, since its orbital moment, which is left out here, cancels its spin. Functionals also tend to put its one empty majority-spin 4f level too low, which can make a gap far too narrow.", "Magnetism: undecided, since the lowest states are too close to rank with confidence. One has opposed spins and no net moment, and the results here are for another, which is ferromagnetic, with a net moment of 6.04 μB per formula unit (μ₀M = 0.398 T). The moments within atomic spheres, whose radii are about 0.4 of each atom's shortest bond and so grow with it, are Eu 6.35, S1 −0.06, S2 −0.04, S3 −0.09, S4 −0.09 μB.", "This is the lowest state found from 11 collinear starts. On the structure relaxed from parallel spins, rougher runs with fewer k-points give the states these energies in meV per Eu, by the share of Eu–Eu pairs that are opposed: parallel, 0; none at 4.35 Å, none at 5.12 Å and all at 8.12 Å, +2.5; 1/4 at 4.35 Å, 1/4 at 5.12 Å and 1/4 at 8.12 Å, +9.8; none at 4.35 Å, all at 5.12 Å and none at 8.12 Å, +15.6; all at 4.35 Å, none at 5.12 Å and all at 8.12 Å, +20. With the full k-points, and relaxed only where that promised a gain, the best other state lies 2.7 meV per Eu higher. The list leaves out further states, from +17.4 up.", "Band gap (PBEsol): none, as the valence and conduction bands overlap, by at least 0.18 eV. The density of states at the Fermi level, averaged over about 0.1 eV, is 1.00 per eV per atom. Its spin polarisation is 92%, in favour of the majority spin. It is on the verge of being a half-metal, and isn't counted as one: the minority spin has a gap of 2.38 eV, with the Fermi level within 0.05 eV of its lower edge. But PBEsol puts europium's filled 4f states too high, which often closes a gap, and makes what is said of the two spins unreliable. The electrons here nearly fill whole bands, so the real crystal may well be a semiconductor."], "on_the_method": {"caveats": ["A moment of about 6 μB marks Eu as trivalent, or nearly so. The real trivalent ion has no moment in its ground state, since its orbital moment, which is left out here, cancels its spin. Functionals also tend to put its one empty majority-spin 4f level too low, which can make a gap far too narrow.", "The density of states at the Fermi level, averaged over about 0.1 eV, is 1.00 per eV per atom. Its spin polarisation is 92%, in favour of the majority spin. It is on the verge of being a half-metal, and isn't counted as one: the minority spin has a gap of 2.38 eV, with the Fermi level within 0.05 eV of its lower edge. But PBEsol puts europium's filled 4f states too high, which often closes a gap, and makes what is said of the two spins unreliable."]}}, "run_times": {"this_calculation": ["VASP, PBEsol single point, 9 runs (14 atoms, spin-polarised): from 82 s (18 k-points, light settings) to 11 min (192 k-points) on 16 vCPUs, summing to 39 min.", "VASP, PBEsol single point, 11 runs (spin-polarised): from 3.7 min (28 atoms, 36 k-points, light settings) to 8.2 h (56 atoms, 24 k-points, light settings) on 32 vCPUs, summing to 15 h.", "The learned potential PET-OMat, finite-difference Hessian to precondition DFT's relaxation, 2 runs: 11 s (14 atoms) and 28 s (56 atoms) on 4 vCPUs.", "VASP, PBEsol relaxation (14 atoms, 60 k-points, spin-polarised, 4 steps): 16 min on 16 vCPUs (AMD EPYC).", "VASP, PBEsol relaxation, unfinished (56 atoms, 18 k-points, spin-polarised): 5.0 h on 32 vCPUs (AMD EPYC).", "VASP, PBEsol single point with band energies (14 atoms, 192 k-points, bands at 205 k-points, spin-polarised): 33 min on 16 vCPUs (AMD EPYC).", "Together these used 666 vCPU-hours."]}}